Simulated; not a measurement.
{"formula": "BaAl2O(BO3)2", "space_group": "R32", "property": "quasiparticle band gap", "method": {"name": "G₀W₀ from r²SCAN, without phonons or spin–orbit coupling, but for the values that name the coupling", "program": "dft", "known_error": "In our tests on 11 crystals to which it gave over 7 eV, G₀W₀ from r²SCAN missed the measured band gap by 0.45 eV on average and by up to 0.9, and was too wide in all five oxides and too narrow in three of four fluorides."}, "notes": ["For the gap with spin–orbit coupling, each band edge is moved as the coupling moves it in r²SCAN.", "Excitons absorb light below this gap: by some tens of meV in a covalent semiconductor, by up to several tenths of an eV in an oxide, and by 1 to 4 eV where molecular ions or separate groups, such as NO₂⁻ or VO₄³⁻, hold them.", "The DFT code gives the quasiparticle levels, and our own scripts extrapolate them in plane waves and k-points and interpolate them onto a denser mesh of k-points.", "Coordinates of k are in the reciprocal axes of the conventional cell."], "caution": "Some of these results are doubtful; see the notes after them.", "structure": {"cell": {"a": 5.022, "c": 24.519}, "sites": [["Ba", "3a", 0, 0, 0], ["Al", "6c", 0, 0, 0.4315], ["B", "6c", 0, 0, 0.2632], ["O", "3b", 0, 0, 0.5], ["O", "18f", 0.0269, 0.5748, 0.9328]], "relaxed_in": "r²SCAN", "starting_structure": "a calculated one from the Materials Project"}, "values": {"band_gap_eV": 8.01, "gap_type": "indirect, but nearly direct", "valence_top_at": "near k = (0.04, 0, 0.17)", "conduction_bottom_at": "Γ", "least_direct_gap_eV": 8.02, "least_direct_gap_at": "Γ", "numerical_error_eV": 0.12, "quasiparticle_weight_at_valence_top": 0.81, "quasiparticle_weight_at_conduction_bottom": 0.88, "gap_between_the_same_states_in_r²SCAN_eV": 5.31, "gap_between_the_same_states_with_bare_exchange_eV": 14.4, "band_gap_with_spin_orbit_eV": 8.01, "gap_type_with_spin_orbit": "direct, or nearly so", "valence_top_with_spin_orbit_at": "Γ", "least_direct_gap_with_spin_orbit_eV": 8.01}, "measured": ["Measured: optical gap 6.19 eV."], "ground_state": {"method": "r²SCAN", "program": "dft", "energy_above_hull_meV_per_atom": 18, "band_gap_eV": 5.27, "magnetic_order": "none"}, "notes_on_the_results": {"notes": ["At their nearest, the two edges' k-points lie 0.07 Å⁻¹ apart.", "Other k-points, in another valley or along a flat band, lie so near an edge in energy that whether the gap is direct is too close to tell. Taken at face value, the valence band is 0.03 eV lower at the zone-boundary point k = (0, 0, 1.5) than at a point near k = (0.04, 0, 0.17).", "On 32 k-points, with the screening and the empty bands cut off at 100 eV, G₀W₀'s gap is an unconverged 7.27 eV. Extrapolating the mesh, from 16 and 32 points, changes that by −0.01 eV. Extrapolating the basis, by runs with harder PAW files and cutoffs of up to 260 eV on a coarser mesh, and by a remainder that is fitted to higher cutoffs in small cells, changes it by +0.74 eV. An edge lies between the mesh's points, where the correction is interpolated. The numerical error is about ±0.12 eV, mostly from the basis.", "Leaving out phonons usually makes so wide a gap wider than the real one, but G₀W₀ itself can fall short here, and the two errors then partly cancel: against measured gaps with the phonons' narrowing removed, G₀W₀ from r²SCAN was 0.3 eV too narrow in MgO and 0.9 in LiF.", "Spin–orbit coupling changes r²SCAN's gap by under 0.02 eV."]}, "run_times": {"this_property": ["G₀W₀@r²SCAN quasiparticle energies with their ground state, 6 runs (12 atoms): from 7 s (4 k-points, 437 bands, 100 eV screening cutoff) to 38 s (4 k-points, 1,740 bands, 260 eV screening cutoff) on 4 vCPUs (AMD EPYC), summing to 2.1 min.", "r²SCAN+SOC single point with band energies (12 atoms, 64 k-points, with a search for the band edges over many further k-points): 11 s on 16 vCPUs (AMD EPYC).", "r²SCAN single point with band energies (12 atoms, 64 k-points, bands at 1 k-point): 6 s on 4 vCPUs (AMD EPYC).", "Together these used 12 vCPU-minutes."]}}